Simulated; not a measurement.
{"formula": "Ba2Au3ZnGa4", "space_group": "P-4m2", "property": "relaxed structure and formation energy", "method": {"name": "r²SCAN", "program": "our DFT code", "known_error": "On alloys and other crystals with few anions or none in our tests, it missed measured formation enthalpies by 0.05 eV per atom and volumes by 1.5% on average. Its competing phases and elements may have used any of our builds. Put on one zero, their energies agreed within 0.13 meV per atom in nine of ten, but about one magnetic run in fifty ended in another state."}, "notes": ["A learned potential took the relaxation's first steps, and DFT finished it. No distortion of lower symmetry was looked for, except any that an order of spins or orbitals brings, so the crystal may be unstable against one.", "The values with spin–orbit coupling rest on a further run, with no atom moved. All the others leave it out. In our tests on six compounds, our DFT code and VASP differed by 0.01 eV per atom on average in the coupling's effect on the formation energy.", "The hull is built from a list of measured and predicted phases of these elements, in the same method. Most of those were relaxed by a learned potential and then loosely by DFT, which in a few left the potential's cell as it was.", "In our tests the cohesive energies of 22 transition metals missed by 0.4 eV per atom on average, and a compound carries its elements' errors in proportion.", "The states at the Fermi level are averaged over about 0.1 eV.", "A label such as Au1 counts that element's sites, in the structure's order.", "The formation energy is relative to bcc Ba, fcc Au, hcp Zn and α-Ga.", "Our list of phases has no other structure of this formula, so none was compared."], "values": {"formation_energy_eV_per_atom": -0.567, "energy_above_hull_meV_per_atom": 32, "cohesive_energy_eV_per_atom": 3.28, "band_gap_eV": 0.0, "states_at_fermi_level_per_eV_per_atom": 0.54, "unenhanced_sommerfeld_coefficient_mJ_per_K2_per_mol_of_atoms": 1.28, "density_g_per_cm3": 8.88, "volume_Å3_per_atom": 22.61, "magnetic_order": "none", "formation_energy_with_spin_orbit_eV_per_atom": -0.582, "band_gap_with_spin_orbit_eV": 0.0, "states_at_fermi_level_with_spin_orbit_per_eV_per_atom": 0.53, "dimensions_of_bonding": 3, "is_polar": false, "nearest_neighbours_Å": {"Au–Ga": 2.65, "Zn–Ga": 2.65, "Ba–Au": 3.51}, "neighbours": {"Ba": "6 Au (2 at 3.51 and 4 at 3.53 Å), 2 Zn at 3.51 Å and 8 Ga (4 at 3.52 and 4 at 3.53 Å)", "Au1": "4 Ga at 2.65 Å, 4 Zn at 3.26 Å and 4 Ba at 3.51 Å", "Au2": "5 Ga (4 at 2.66 and 1 at 2.68 Å) and 4 Ba at 3.53 Å", "Zn": "4 Ga at 2.65 Å, 4 Au at 3.26 Å and 4 Ba at 3.51 Å", "Ga1 and Ga2": "4 Au at 2.66 Å, 4 Ga at 3.26 Å and 4 Ba at 3.52 Å", "Ga3": "3 Au (2 at 2.65 and 1 at 2.68 Å), 2 Zn at 2.65 Å and 4 Ba at 3.53 Å"}, "lowest_mixture_of_other_formulas": [{"formula": "BaAuGa3", "space_group": "Cmcm", "share_of_atoms": 0.625, "formation_energy_eV_per_atom": -0.594, "structure_is_by_analogy": true}, {"formula": "BaAu3Zn2", "space_group": "Cmcm", "share_of_atoms": 0.3, "formation_energy_eV_per_atom": -0.575, "structure_is_from": "OQMD"}, {"formula": "BaAuGa", "space_group": "P2_13", "share_of_atoms": 0.075, "formation_energy_eV_per_atom": -0.738, "structure_is_from": "OQMD"}], "energy_above_that_mixture_meV_per_atom": 32}, "structure": {"cell": {"a": 4.616, "c": 10.614}, "sites": [["Ba", "2g", 0, 0.5, 0.2494], ["Au", "1a", 0, 0, 0], ["Au", "2g", 0, 0.5, 0.6243], ["Zn", "1b", 0.5, 0.5, 0], ["Ga", "1c", 0.5, 0.5, 0.5], ["Ga", "1d", 0, 0, 0.5], ["Ga", "2g", 0, 0.5, 0.8767]], "relaxed_in": "r²SCAN", "before_relaxation": {"source": "a calculated one from the Alexandria database", "space_group": "P-4m2", "cell": {"a": 4.656, "c": 10.768}, "sites": [["Ba", "2g", 0, 0.5, 0.2496], ["Au", "1a", 0, 0, 0], ["Au", "2g", 0, 0.5, 0.6261], ["Zn", "1b", 0.5, 0.5, 0], ["Ga", "1c", 0.5, 0.5, 0.5], ["Ga", "1d", 0, 0, 0.5], ["Ga", "2g", 0, 0.5, 0.8752]]}}, "notes_on_the_results": {"notes": ["No lower state came from starting with parallel or opposed spins."]}, "run_times": {"relaxation_and_ground_state": ["The learned potential PET-MAD, first guess at the structure, which DFT may not use (10 atoms): 13 s on 4 vCPUs (AMD EPYC).", "Our DFT code, r²SCAN single point, 11 runs: from 13 s (10 atoms, 144 k-points, light settings) to 48 s (20 atoms, 72 k-points, spin-polarised, light settings) on 4 vCPUs (AMD EPYC), summing to 4.6 min.", "Our DFT code, r²SCAN single point (20 atoms, 72 k-points, spin-polarised, light settings): 32 s on 16 vCPUs (AMD EPYC).", "Our DFT code, r²SCAN relaxation (10 atoms, 192 k-points, 4 steps): 11 s on 16 vCPUs (AMD EPYC).", "Our DFT code, r²SCAN single point with band energies (10 atoms, 196 k-points, bands at 121 k-points): 16 s on 16 vCPUs (AMD EPYC).", "Our DFT code, r²SCAN single point with density of states (10 atoms, 147 k-points, 1,176-point k-mesh for the density of states): 17 s on 16 vCPUs (AMD EPYC).", "Our DFT code, r²SCAN+SOC single point with density of states (10 atoms, 147 k-points, 1,176-point k-mesh for the density of states): 46 s on 16 vCPUs (AMD EPYC).", "Together these used 52 vCPU-minutes."]}}